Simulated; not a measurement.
{"formula": "Pu2Br3Cl", "space_group": "C2/m", "property": "magnetic ground state among collinear orders", "method": {"name": "r²SCAN+U (U = 1 eV on Pu)", "program": "dft", "known_error": "Our tests don't give its error for the magnetic order of a compound of Np or Pu, and it can choose the wrong order, or give one to a crystal that really has none."}, "notes": ["The moments are spins alone, and a site's is that within a sphere whose radius is about 0.4 of its atom's shortest bond.", "A label such as Pu1 counts that element's sites, in the structure's order.", "The values with spin–orbit coupling rest on a further run, with no atom moved and the spins started along c. All the others leave it out. A small change in an actinide's spin doesn't show that the coupling matters little.", "In our tests, r²SCAN+U put plutonium's dihalides, Pu₂Cl₅ and Pu₂Br₅ 40 to 110 meV per atom below mixtures of the metal and the trihalide. That is doubtful, since a study of the phase diagram of Pu and PuCl₃ found no lower chloride (Los Alamos report LADC-5728).", "The moments on plutonium are the spins alone, without the orbital moment, which opposes the spin and is usually as large or larger. The real moments on plutonium, and their order, may be quite different, or they may vanish. With five 5f electrons plutonium's real moment is about 1 μB at most, and with six it is zero, so a larger spin here doesn't mean a larger real moment.", "The ground state's two gaps alone don't show whether spin–orbit coupling has inverted the bands.", "With spin–orbit coupling a gap in r²SCAN+U is usually too narrow, unless the bands are inverted, so it needn't be nearer the real one than the gap without."], "caution": "Some of these results are doubtful; see the notes after them.", "structure": {"cell": {"a": 17.1, "b": 4.634, "c": 11.359, "beta": 115.26}, "sites": [["Pu", "4i", 0.1126, 0, 0.4251], ["Pu", "4i", 0.3561, 0, 0.17], ["Br", "4i", 0.1604, 0, 0.0147], ["Br", "4i", 0.2824, 0, 0.3893], ["Br", "4i", 0.4478, 0, 0.7661], ["Cl", "4i", 0.0747, 0, 0.6563]], "relaxed_in": "r²SCAN+U (U = 1 eV on Pu)", "starting_structure": "a calculated one from the Alexandria database"}, "values": {"magnetic_order": "ferromagnetic", "kind_of_order_is_decided_in_this_method": true, "net_moment_μB_per_formula_unit": 12.0, "magnetisation_T": 0.69, "site_moments_μB": {"Pu1": 5.53, "Pu2": 5.54}, "with_spin_orbit": {"sizes_of_spin_moments_μB": {"Pu": 5.37}, "net_spin_moment_μB_per_formula_unit": 11.74}, "without_it_on_the_same_k_points": {"sizes_of_spin_moments_μB": {"Pu": 5.53}, "net_spin_moment_μB_per_formula_unit": 12.0}, "list_of_orders": [{"order": "parallel spins", "energy_meV_per_magnetic_atom": 0}, {"order": "spins opposed in none of the Pu2–Pu2 pairs at 4.63 Å, none of the Pu1–Pu2 pairs at 4.71 Å, none of the Pu1–Pu1 pairs at 4.83 Å, all at 4.85 Å and all of the Pu1–Pu2 pairs at 6.00 Å", "energy_meV_per_magnetic_atom": 2.9}, {"order": "spins opposed in none of the Pu2–Pu2 pairs at 4.63 Å, none of the Pu1–Pu2 pairs at 4.71 Å, all of the Pu1–Pu1 pairs at 4.83 Å, none at 4.85 Å and all of the Pu1–Pu2 pairs at 6.00 Å", "energy_meV_per_magnetic_atom": 4.4}]}, "ground_state": {"method": "r²SCAN+U", "program": "dft", "energy_above_hull_meV_per_atom": 0}, "notes_on_the_results": {"notes": ["By their coarse meshes of k-points, the list's energies can be several meV off.", "The lowest calculated mixture of competing phases rests on the fitted energy of Pu, with which that metal's compounds can be off by 1 eV for each of its atoms. Alloys and other metal-rich compounds of Pu are left out in r²SCAN+U, and one of them might lower the mixture.", "The pairs that Br bridges at over 140° are Pu–Br–Pu at 6.00 Å (143°).", "This is the lowest state found from 26 collinear starts. The list's distances and energies, per Pu, are from rougher runs with fewer k-points, on the structure relaxed from parallel spins. With the full k-points, and relaxed only where that promised a gain, the best other state lies 2.9 meV per Pu higher. The list leaves out further states, from +4.7 up.", "The electrons with a U may settle in several states, and this is the lowest that a search found in this cell."]}}